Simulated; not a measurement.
{"material": "CuS₂ on GaN(000-1)", "family": "contacts to nitride semiconductors", "design": {"semiconductor": "GaN", "face": "(000-1)", "contact": "CuS2"}, "name": "CuS₂ on GaN(000-1)", "semiconductor": "GaN", "semiconductor_face": "(000-1)", "contact": "CuS2", "contact_structure": "relaxed from COD 9000742", "contact_space_group": "Pa-3", "spin": "none, so any magnetic order is left out", "terminating_element": null, "segregated_element": null, "method": "Periodic cells of alternating semiconductor and contact, each with two interfaces and its own orientation of the contact, which takes the strain. The learned potential PET-MAD chose each cell's endings and arrangement. Our DFT code then relaxed all but the semiconductor's middle in r²SCAN (PAW, 480 eV). A barrier joins r²SCAN's Fermi level to the bulk's HSE06 band edges through the electrostatic potential in that middle, with spin–orbit coupling in the valence edge. It is the named face's, and the interface energy is the mean of that face's and the opposite one's. The interface energy is against the bulk semiconductor and the strained contact, whose strain energy is the learned potential's, at the chemical potentials given, which are in the middle of any range that is left free, and against the pure element for any added atoms. That with no reservoir has each cell at the potentials that favour it least, of those that the two crystals allow. A relaxation has settled once its forces are under 0.12 eV/Å and the next step promises under 0.03 eV, or once they are under 0.35 eV/Å and two steps have gained under 0.03 eV.", "check_against_measurements": {"summary": "This method failed its comparison with measurements on such contacts. Against published electron barriers of 13 contacts on GaN and AlN, it was 1.16 eV off (root mean square), though studies of n-type and p-type layers differ by more than that among themselves. Within one study, the difference between two contacts was 1.00 eV off, which is worse than the 0.42 eV of predicting none. AlGaN₂, BN, most compounds and interface energies are unchecked. That comparison came before the search was made to favour stoichiometric faces, and a rerun of most of its cases was still worse than predicting none. The calculated gaps of GaN and AlN are 3.15 and 5.61 eV, against a measured 3.43 (Liu et al., MRS Proceedings) and 6.02 (Physical Review B 82, 075208, 2010). So these values are this method's, and aren't known to be a real contact's.", "properties": {}}, "notes": ["on this polar face the barrier is rough, as the potential's slope in the semiconductor's middle is followed in a straight line to the face", "every interface is clean and at 0 K; the search lets the outer 3 to 4 Å of each crystal mix, which for a reactive metal can take up most or all of the contact, as that may be only 11 Å thick", "the search is short and can miss the lowest arrangement, and the barriers have no image lowering or band bending", "the k-mesh is shifted to leave out the zone's centre, so states at a band's very edge aren't sampled; a negative barrier means that the Fermi level lies in the band, and its size is rough", "VASP supplied the band edges' small steps from the k-mesh to the true extrema, and the spin–orbit shift", "in choosing the cells, any more or less N than a stoichiometric face has was priced at whichever end of the semiconductor's range of chemical potentials favours it least", "the search could add or remove outer atoms, so the element that meets the contact needn't be the one that usually ends this face"], "electron_barrier_eV": 1.04, "hole_barrier_eV": 2.11, "hse06_band_gap_eV": 3.15, "interface_energy_J_per_m2": 0.46, "interface_energy_with_no_reservoir_J_per_m2": 0.82, "values_are": "means over the cells", "cells_without_a_result": 0, "barrier_standard_error_eV": 0.62, "barrier_standard_error_is": "from these cells' scatter", "chemical_potentials_against_the_elements_eV": {"Ga": -0.65, "N": -0.65, "Cu": -0.28, "S": -0.14}, "cells": [{"contact_face": "(111)", "contact_strains_percent": [3.1, 3.1], "area_angstrom2": 61.6, "formula": "Cu18Ga69N63S35", "electron_barrier_eV": 0.42, "hole_barrier_eV": 2.73, "interface_energy_J_per_m2": 0.35, "rough_electron_barrier_at_the_opposite_face_eV": 0.52, "k_mesh": [4, 4, 1], "largest_force_eV_per_angstrom": 0.073, "relaxation_settled": true, "thickest_mixed_layer_angstrom": 0.0, "contact_atoms": 53, "contact_atoms_over_3.6_angstrom_from_the_semiconductors": 38, "structure_from_the_learned_potential": {"lattice_angstrom": [[-7.971, -2.761, 0.0], [-1.594, -8.284, 0.0], [3.1, -1.322, 39.899]], "species": ["S", "S", "S", "S", "Cu", "Cu", "Cu", "Cu", "Cu", "S", "S", "S", "S", "S", "S", "Ga", "Ga", "Ga", "Ga", "Ga", "Ga", "Ga", "N", "N", "N", "N", "N", "N", "N", "Ga", "Ga", "Ga", "Ga", "Ga", "Ga", "Ga", "N", "N", "N", "N", "N", "N", "N", "Ga", "Ga", "Ga", "Ga", "Ga", "Ga", "Ga", "N", "N", "N", "N", "N", "N", "N", "Ga", "Ga", "Ga", "Ga", "Ga", "Ga", "Ga", "N", "N", "N", "N", "N", "N", "N", "Ga", "Ga", "Ga", "Ga", "Ga", "Ga", "Ga", "N", "N", "N", "N", "N", "N", "N", "Ga", "Ga", "Ga", "Ga", "Ga", "Ga", "Ga", "N", "N", "N", "N", "N", "N", "N", "Ga", "Ga", "Ga", "Ga", "Ga", "Ga", "Ga", "N", "N", "N", "N", "N", "N", "N", "Ga", "Ga", "Ga", "Ga", "Ga", "Ga", "Ga", "N", "N", "N", "N", "N", "N", "N", "Ga", "Ga", "Ga", "Ga", "Ga", "Ga", "Ga", "N", "N", "N", "N", "N", "N", "N", "Ga", "Ga", "Ga", "Ga", "Ga", "Cu", "Ga", "S", "S", "S", "S", "S", "Cu", "Cu", "Cu", "Cu", "S", "S", "S", "S", "S", "S", "S", "S", "Cu", "Cu", "Cu", "Cu", "S", "S", "S", "S", "S", "S", "S", "S", "Cu", "Cu", "Cu", "Cu", "S", "S", "S", "S"], "cartesian_positions_angstrom": [[-7.462, -9.173, -15.95], [-5.136, -4.527, -15.903], [-0.523, -0.755, -15.842], [-1.708, -3.809, -15.266], [-3.242, -5.541, -15.102], [-2.438, -1.659, -14.823], [-7.502, -7.23, -14.65], [-6.557, -3.59, -14.208], [-5.088, -6.683, -13.234], [-7.013, -5.583, -13.032], [-9.321, -10.201, -12.97], [-4.105, -8.606, -12.95], [-4.448, -3.152, -12.959], [-3.492, -5.035, -12.892], [-7.699, -8.855, -12.838], [-6.414, -5.548, -10.775], [-4.746, -8.322, -10.764], [-1.581, -8.215, -10.738], [-4.797, -2.799, -10.68], [-7.932, -8.312, -10.645], [-3.227, -5.516, -10.623], [-1.593, -2.75, -10.4], [-6.339, -7.378, -10.093], [-7.974, -4.551, -10.096], [-1.579, -4.614, -10.08], [-3.184, -7.354, -10.06], [-4.842, -4.629, -10.041], [-3.211, -1.862, -10.039], [-7.95, -10.152, -10.01], [-6.362, -7.364, -8.114], [-3.189, -7.369, -8.094], [-4.802, -4.612, -8.081], [-7.952, -4.577, -8.078], [-7.965, -10.139, -8.065], [-3.213, -1.837, -8.052], [-1.586, -4.624, -8.055], [-1.588, -2.76, -7.501], [-3.193, -5.526, -7.476], [-7.956, -8.288, -7.476], [-6.389, -5.533, -7.469], [-4.782, -8.283, -7.466], [-1.598, -8.278, -7.456], [-4.784, -2.778, -7.448], [-7.964, -8.284, -5.502], [-6.379, -5.527, -5.5], [-4.783, -2.767, -5.488], [-4.782, -8.28, -5.498], [-3.19, -5.524, -5.502], [-1.591, -2.76, -5.505], [-0.001, 0.002, -5.493], [-1.593, -4.603, -4.888], [-7.972, -4.603, -4.881], [-7.971, -10.124, -4.877], [-6.376, -7.365, -4.876], [-4.785, -4.609, -4.877], [-3.186, -1.842, -4.883], [-3.19, -7.363, -4.876], [-1.594, -4.602, -2.917], [-7.971, -4.602, -2.917], [-7.971, -10.125, -2.917], [-6.377, -7.363, -2.917], [-4.783, -4.602, -2.917], [-3.188, -1.841, -2.917], [-3.188, -7.363, -2.917], [-7.971, -8.284, -2.277], [-6.377, -5.522, -2.277], [-4.783, -2.761, -2.277], [-4.783, -8.284, -2.277], [-3.188, -5.522, -2.277], [-1.594, -2.761, -2.277], [0.0, 0.0, -2.277], [-7.971, -8.284, -0.32], [-6.377, -5.522, -0.32], [-4.783, -2.761, -0.32], [-4.783, -8.284, -0.32], [-3.188, -5.522, -0.32], [-1.594, -2.761, -0.32], [0.0, 0.0, -0.32], [-1.594, -4.602, 0.32], [-7.971, -4.602, 0.32], [-7.971, -10.125, 0.32], [-6.377, -7.363, 0.32], [-4.783, -4.602, 0.32], [-3.188, -1.841, 0.32], [-3.188, -7.363, 0.32], [-1.594, -4.602, 2.277], [-7.971, -4.602, 2.277], [-7.971, -10.125, 2.277], [-6.377, -7.363, 2.277], [-4.783, -4.602, 2.277], [-3.188, -1.841, 2.277], [-3.188, -7.363, 2.277], [-7.971, -8.284, 2.917], [-6.377, -5.522, 2.917], [-4.783, -2.761, 2.917], [-4.783, -8.284, 2.917], [-3.188, -5.522, 2.917], [-1.594, -2.761, 2.917], [0.0, 0.0, 2.917], [-7.971, -8.276, 4.863], [-6.374, -5.521, 4.864], [-4.779, -2.759, 4.868], [-4.782, -8.28, 4.862], [-3.187, -5.519, 4.865], [-1.593, -2.76, 4.864], [-0.002, 0.002, 4.866], [-1.594, -4.599, 5.518], [-7.97, -4.604, 5.508], [-7.973, -10.117, 5.496], [-6.375, -7.362, 5.514], [-4.782, -4.604, 5.508], [-3.182, -1.834, 5.509], [-3.193, -7.36, 5.51], [-7.97, -10.112, 7.435], [-7.97, -4.611, 7.452], [-3.199, -7.353, 7.455], [-6.373, -7.358, 7.46], [-3.179, -1.829, 7.456], [-1.597, -4.597, 7.467], [-4.781, -4.608, 7.458], [-4.782, -2.752, 8.045], [-0.004, 0.002, 8.063], [-6.382, -5.528, 8.115], [-7.966, -8.274, 8.113], [-3.182, -5.522, 8.119], [-1.594, -2.759, 8.125], [-4.786, -8.275, 8.138], [-1.594, -8.268, 9.979], [-4.78, -2.785, 9.97], [-7.954, -8.288, 10.051], [-6.356, -5.494, 10.072], [-1.594, -2.746, 10.075], [-3.223, -5.508, 10.079], [-4.779, -8.288, 10.092], [-7.97, -10.125, 10.623], [-4.79, -4.58, 10.655], [-7.968, -4.579, 10.692], [-3.208, -1.847, 10.695], [-3.176, -7.362, 10.714], [-1.572, -4.612, 10.72], [-6.38, -7.348, 10.789], [-6.252, -2.217, 12.531], [-7.976, -4.221, 12.598], [-3.57, -2.16, 12.607], [-1.568, -4.666, 12.622], [-2.912, -7.534, 12.634], [-4.868, -4.163, 12.659], [-6.351, -7.286, 12.708], [-1.623, -2.709, 13.671], [-3.288, -5.516, 13.698], [-4.736, -8.431, 13.747], [-7.946, -8.595, 13.785], [-6.442, -5.36, 13.845], [-8.121, -9.882, 15.872], [-3.258, -4.401, 15.896], [-3.981, -8.345, 15.914], [-7.372, -5.446, 15.951], [-0.133, -0.48, 16.088], [-4.698, -2.75, 16.619], [-1.217, -3.811, 16.782], [-3.976, -6.315, 16.896], [-3.474, -1.282, 17.453], [-8.535, -8.39, 17.534], [-5.884, -5.944, 17.583], [-0.106, -0.524, 18.175], [-1.751, -2.424, 18.747], [-6.526, -7.982, 18.787], [-5.74, -3.814, 18.765], [-2.51, -6.573, 18.818], [-3.363, -4.293, 19.387], [-4.463, -7.53, 20.063], [-8.005, -6.349, 20.071], [-7.168, -10.002, 20.085], [-2.24, -1.066, 20.721], [-6.736, -4.916, 20.774], [-9.059, -9.627, 20.791], [-3.37, -4.307, 21.41], [-4.957, -6.154, 22.05], [-0.163, -0.621, 22.075], [-0.998, -4.703, 22.021], [-4.134, -1.98, 22.032], [-6.556, -7.912, 22.586], [-6.008, -2.982, 23.382], [-3.207, -7.392, 23.329], [-0.859, -2.602, 23.363]]}, "structure_relaxed_in_r2scan": {"lattice_angstrom": [[-7.971, -2.761, 0.0], [-1.594, -8.284, 0.0], [3.138, -1.211, 39.941]], "species": ["S", "S", "S", "S", "Cu", "Cu", "Cu", "Cu", "Cu", "S", "S", "S", "S", "S", "S", "Ga", "Ga", "Ga", "Ga", "Ga", "Ga", "Ga", "N", "N", "N", "N", "N", "N", "N", "Ga", "Ga", "Ga", "Ga", "Ga", "Ga", "Ga", "N", "N", "N", "N", "N", "N", "N", "Ga", "Ga", "Ga", "Ga", "Ga", "Ga", "Ga", "N", "N", "N", "N", "N", "N", "N", "Ga", "Ga", "Ga", "Ga", "Ga", "Ga", "Ga", "N", "N", "N", "N", "N", "N", "N", "Ga", "Ga", "Ga", "Ga", "Ga", "Ga", "Ga", "N", "N", "N", "N", "N", "N", "N", "Ga", "Ga", "Ga", "Ga", "Ga", "Ga", "Ga", "N", "N", "N", "N", "N", "N", "N", "Ga", "Ga", "Ga", "Ga", "Ga", "Ga", "Ga", "N", "N", "N", "N", "N", "N", "N", "Ga", "Ga", "Ga", "Ga", "Ga", "Ga", "Ga", "N", "N", "N", "N", "N", "N", "N", "Ga", "Ga", "Ga", "Ga", "Ga", "Ga", "Ga", "N", "N", "N", "N", "N", "N", "N", "Ga", "Ga", "Ga", "Ga", "Ga", "Cu", "Ga", "S", "S", "S", "S", "S", "Cu", "Cu", "Cu", "Cu", "S", "S", "S", "S", "S", "S", "S", "S", "Cu", "Cu", "Cu", "Cu", "S", "S", "S", "S", "S", "S", "S", "S", "Cu", "Cu", "Cu", "Cu", "S", "S", "S", "S"], "cartesian_positions_angstrom": [[-7.451, -9.251, -15.977], [-5.121, -4.584, -15.916], [-0.504, -0.78, -15.852], [-1.685, -3.805, -15.271], [-3.198, -5.559, -15.112], [-2.447, -1.655, -14.875], [-7.465, -7.271, -14.726], [-6.643, -3.604, -14.258], [-5.148, -6.723, -13.289], [-7.051, -5.588, -12.995], [-9.382, -10.217, -12.944], [-4.096, -8.633, -12.943], [-4.49, -3.163, -12.951], [-3.512, -5.05, -12.896], [-7.72, -8.85, -12.859], [-6.407, -5.536, -10.795], [-4.742, -8.313, -10.792], [-1.577, -8.206, -10.752], [-4.794, -2.795, -10.702], [-7.926, -8.305, -10.692], [-3.227, -5.508, -10.658], [-1.582, -2.736, -10.516], [-6.339, -7.371, -10.085], [-7.971, -4.542, -10.079], [-1.575, -4.6, -10.083], [-3.184, -7.341, -10.05], [-4.833, -4.621, -10.025], [-3.201, -1.857, -10.04], [-7.944, -10.141, -10.004], [-6.361, -7.36, -8.133], [-3.187, -7.361, -8.109], [-4.8, -4.606, -8.094], [-7.958, -4.574, -8.102], [-7.963, -10.132, -8.083], [-3.203, -1.836, -8.082], [-1.585, -4.61, -8.091], [-1.586, -2.756, -7.477], [-3.187, -5.517, -7.463], [-7.959, -8.28, -7.466], [-6.389, -5.527, -7.459], [-4.78, -8.279, -7.458], [-1.596, -8.274, -7.445], [-4.78, -2.768, -7.438], [-7.966, -8.281, -5.512], [-6.381, -5.525, -5.51], [-4.781, -2.764, -5.497], [-4.782, -8.28, -5.509], [-3.188, -5.52, -5.51], [-1.591, -2.759, -5.514], [-0.002, 0.004, -5.501], [-1.592, -4.599, -4.873], [-7.971, -4.601, -4.868], [-7.97, -10.121, -4.866], [-6.376, -7.363, -4.866], [-4.784, -4.606, -4.867], [-3.184, -1.84, -4.869], [-3.189, -7.36, -4.866], [-1.594, -4.602, -2.917], [-7.971, -4.602, -2.917], [-7.971, -10.125, -2.917], [-6.377, -7.363, -2.917], [-4.783, -4.602, -2.917], [-3.188, -1.841, -2.917], [-3.188, -7.363, -2.917], [-7.971, -8.284, -2.277], [-6.377, -5.522, -2.277], [-4.783, -2.761, -2.277], [-4.783, -8.284, -2.277], [-3.188, -5.522, -2.277], [-1.594, -2.761, -2.277], [0.0, 0.0, -2.277], [-7.971, -8.284, -0.32], [-6.377, -5.522, -0.32], [-4.783, -2.761, -0.32], [-4.783, -8.284, -0.32], [-3.188, -5.522, -0.32], [-1.594, -2.761, -0.32], [0.0, 0.0, -0.32], [-1.594, -4.602, 0.32], [-7.971, -4.602, 0.32], [-7.971, -10.125, 0.32], [-6.377, -7.363, 0.32], [-4.783, -4.602, 0.32], [-3.188, -1.841, 0.32], [-3.188, -7.363, 0.32], [-1.594, -4.602, 2.277], [-7.971, -4.602, 2.277], [-7.971, -10.125, 2.277], [-6.377, -7.363, 2.277], [-4.783, -4.602, 2.277], [-3.188, -1.841, 2.277], [-3.188, -7.363, 2.277], [-7.971, -8.284, 2.917], [-6.377, -5.522, 2.917], [-4.783, -2.761, 2.917], [-4.783, -8.284, 2.917], [-3.188, -5.522, 2.917], [-1.594, -2.761, 2.917], [0.0, 0.0, 2.917], [-7.973, -8.28, 4.868], [-6.376, -5.524, 4.87], [-4.781, -2.762, 4.875], [-4.784, -8.283, 4.867], [-3.189, -5.522, 4.871], [-1.594, -2.762, 4.869], [-0.005, -0.001, 4.871], [-1.595, -4.601, 5.513], [-7.972, -4.606, 5.504], [-7.975, -10.12, 5.492], [-6.377, -7.366, 5.509], [-4.784, -4.607, 5.506], [-3.183, -1.836, 5.506], [-3.194, -7.363, 5.507], [-7.974, -10.115, 7.438], [-7.973, -4.616, 7.457], [-3.201, -7.357, 7.461], [-6.376, -7.362, 7.464], [-3.181, -1.832, 7.46], [-1.598, -4.601, 7.471], [-4.784, -4.615, 7.464], [-4.785, -2.756, 8.031], [-0.005, -0.001, 8.056], [-6.387, -5.532, 8.104], [-7.968, -8.279, 8.106], [-3.182, -5.526, 8.11], [-1.597, -2.762, 8.119], [-4.789, -8.279, 8.13], [-1.597, -8.275, 9.983], [-4.783, -2.795, 9.964], [-7.959, -8.292, 10.057], [-6.362, -5.499, 10.077], [-1.598, -2.752, 10.083], [-3.227, -5.514, 10.086], [-4.786, -8.293, 10.099], [-7.968, -10.134, 10.615], [-4.793, -4.586, 10.625], [-7.974, -4.58, 10.682], [-3.217, -1.858, 10.677], [-3.178, -7.37, 10.698], [-1.578, -4.617, 10.708], [-6.385, -7.352, 10.772], [-6.196, -2.236, 12.53], [-7.984, -4.21, 12.608], [-3.562, -2.174, 12.605], [-1.556, -4.675, 12.622], [-2.94, -7.534, 12.64], [-4.88, -4.224, 12.678], [-6.382, -7.283, 12.708], [-1.631, -2.713, 13.659], [-3.283, -5.522, 13.692], [-4.754, -8.432, 13.734], [-7.96, -8.626, 13.799], [-6.468, -5.36, 13.862], [-8.108, -9.901, 15.903], [-3.245, -4.44, 15.96], [-4.01, -8.368, 15.894], [-7.395, -5.423, 15.986], [-0.159, -0.472, 16.076], [-4.693, -2.79, 16.607], [-1.212, -3.838, 16.794], [-4.008, -6.342, 16.878], [-3.446, -1.339, 17.44], [-8.514, -8.405, 17.56], [-5.91, -5.967, 17.6], [-0.141, -0.499, 18.163], [-1.768, -2.446, 18.767], [-6.493, -8.016, 18.744], [-5.749, -3.803, 18.762], [-2.535, -6.602, 18.82], [-3.362, -4.381, 19.412], [-4.53, -7.553, 20.085], [-8.08, -6.274, 20.118], [-7.149, -9.988, 20.109], [-2.329, -1.077, 20.744], [-6.805, -4.837, 20.769], [-9.032, -9.646, 20.827], [-3.38, -4.415, 21.419], [-4.945, -6.099, 22.053], [-0.128, -0.568, 22.111], [-0.961, -4.699, 22.062], [-4.115, -1.948, 22.071], [-6.513, -7.777, 22.617], [-5.886, -2.88, 23.403], [-3.112, -7.408, 23.412], [-0.821, -2.544, 23.341]]}}, {"contact_face": "(111)", "contact_strains_percent": [3.1, 3.1], "area_angstrom2": 61.6, "formula": "Cu17Ga63N61S33", "electron_barrier_eV": 1.66, "hole_barrier_eV": 1.49, "interface_energy_J_per_m2": 0.58, "rough_electron_barrier_at_the_opposite_face_eV": 0.59, "k_mesh": [4, 4, 1], "largest_force_eV_per_angstrom": 0.061, "relaxation_settled": true, "thickest_mixed_layer_angstrom": 0.0, "contact_atoms": 50, "contact_atoms_over_3.6_angstrom_from_the_semiconductors": 35, "structure_from_the_learned_potential": {"lattice_angstrom": [[6.377, 5.523, 0.0], [-7.971, 2.761, 0.0], [-2.26, 2.079, 37.238]], "species": ["S", "S", "S", "S", "Cu", "Cu", "Cu", "Cu", "S", "S", "S", "S", "S", "S", "S", "Ga", "Ga", "Ga", "Ga", "Ga", "Ga", "Ga", "N", "N", "N", "N", "N", "N", "N", "Ga", "Ga", "Ga", "Ga", "Ga", "Ga", "Ga", "N", "N", "N", "N", "N", "N", "N", "Ga", "Ga", "Ga", "Ga", "Ga", "Ga", "Ga", "N", "N", "N", "N", "N", "N", "N", "Ga", "Ga", "Ga", "Ga", "Ga", "Ga", "Ga", "N", "N", "N", "N", "N", "N", "N", "Ga", "Ga", "Ga", "Ga", "Ga", "Ga", "Ga", "N", "N", "N", "N", "N", "N", "N", "Ga", "Ga", "Ga", "Ga", "Ga", "Ga", "Ga", "N", "N", "N", "N", "N", "N", "N", "Ga", "Ga", "Ga", "Ga", "Ga", "Ga", "Ga", "N", "N", "N", "N", "N", "N", "N", "Ga", "Ga", "Ga", "Ga", "Ga", "Ga", "Ga", "N", "N", "N", "N", "N", "N", "N", "Ga", "Ga", "Ga", "Ga", "Ga", "Ga", "Ga", "N", "N", "N", "N", "N", "S", "S", "Cu", "Cu", "Cu", "Cu", "Cu", "S", "S", "S", "S", "S", "S", "S", "S", "Cu", "Cu", "Cu", "Cu", "S", "S", "S", "S", "S", "S", "S", "S", "Cu", "Cu", "Cu", "Cu", "S", "S", "S", "S"], "cartesian_positions_angstrom": [[-2.864, 2.415, -16.074], [5.607, 5.052, -15.934], [0.705, 2.816, -15.844], [0.605, 6.204, -15.374], [-4.872, 2.747, -14.986], [-1.103, 1.643, -14.696], [-1.438, 6.514, -14.252], [1.4, 4.137, -14.07], [3.397, 5.012, -13.051], [-3.333, 6.069, -13.02], [0.332, 0.638, -12.99], [-2.179, 3.094, -12.957], [-4.106, 2.246, -12.874], [1.776, 2.149, -12.854], [-0.161, 5.26, -12.865], [3.176, 5.489, -10.727], [-1.615, 2.783, -10.706], [-3.182, 5.561, -10.693], [0.016, 0.041, -10.68], [-0.003, 5.516, -10.651], [-4.75, 2.749, -10.652], [1.602, 2.728, -10.618], [-1.616, 0.928, -10.109], [-1.593, 6.481, -10.067], [-0.005, 3.649, -10.055], [1.608, 6.417, -10.051], [-3.19, 3.728, -10.047], [3.184, 3.672, -10.039], [-6.347, 3.643, -10.013], [-1.604, 0.921, -8.111], [-1.595, 6.453, -8.088], [1.602, 6.429, -8.084], [-0.005, 3.667, -8.081], [3.19, 3.678, -8.076], [-3.189, 3.694, -8.08], [-6.367, 3.665, -8.057], [-0.004, 5.516, -7.476], [-1.603, 2.754, -7.473], [-0.011, 0.006, -7.47], [3.194, 5.517, -7.466], [1.595, 2.754, -7.463], [-4.771, 2.748, -7.459], [-3.184, 5.528, -7.461], [-4.778, 2.757, -5.497], [-3.186, 5.524, -5.499], [-1.595, 2.758, -5.506], [-0.001, 5.522, -5.506], [-0.004, 0.001, -5.503], [1.595, 2.761, -5.499], [3.192, 5.522, -5.502], [-6.377, 3.678, -4.878], [3.189, 3.681, -4.875], [-3.187, 3.681, -4.876], [-1.593, 6.444, -4.876], [-1.595, 0.92, -4.874], [-0.002, 3.68, -4.879], [1.594, 6.438, -4.876], [-6.377, 3.682, -2.917], [3.188, 3.682, -2.917], [-3.188, 3.682, -2.917], [-1.594, 6.443, -2.917], [-1.594, 0.92, -2.917], [0.0, 3.682, -2.917], [1.594, 6.443, -2.917], [-4.783, 2.761, -2.277], [-3.188, 5.522, -2.277], [-1.594, 2.761, -2.277], [0.0, 5.522, -2.277], [0.0, 0.0, -2.277], [1.594, 2.761, -2.277], [3.188, 5.522, -2.277], [-4.783, 2.761, -0.32], [-3.188, 5.522, -0.32], [-1.594, 2.761, -0.32], [0.0, 5.522, -0.32], [0.0, 0.0, -0.32], [1.594, 2.761, -0.32], [3.188, 5.522, -0.32], [-6.377, 3.682, 0.32], [3.188, 3.682, 0.32], [-3.188, 3.682, 0.32], [-1.594, 6.443, 0.32], [-1.594, 0.92, 0.32], [0.0, 3.682, 0.32], [1.594, 6.443, 0.32], [-6.377, 3.682, 2.277], [3.188, 3.682, 2.277], [-3.188, 3.682, 2.277], [-1.594, 6.443, 2.277], [-1.594, 0.92, 2.277], [0.0, 3.682, 2.277], [1.594, 6.443, 2.277], [-4.783, 2.761, 2.917], [-3.188, 5.522, 2.917], [-1.594, 2.761, 2.917], [0.0, 5.522, 2.917], [0.0, 0.0, 2.917], [1.594, 2.761, 2.917], [3.188, 5.522, 2.917], [-4.784, 2.766, 4.866], [-3.185, 5.526, 4.866], [-1.592, 2.764, 4.866], [-0.002, 5.526, 4.87], [0.003, 0.001, 4.869], [1.595, 2.762, 4.87], [3.19, 5.525, 4.87], [-6.378, 3.682, 5.519], [3.191, 3.679, 5.5], [-3.19, 3.684, 5.502], [-1.596, 6.447, 5.52], [-1.588, 0.923, 5.502], [0.001, 3.684, 5.506], [1.591, 6.449, 5.5], [-3.183, 3.682, 7.452], [-1.6, 0.936, 7.453], [1.593, 6.451, 7.452], [3.198, 3.684, 7.452], [-0.009, 3.68, 7.46], [-6.368, 3.685, 7.476], [-1.598, 6.44, 7.478], [3.188, 5.526, 8.048], [1.599, 2.764, 8.089], [-0.003, 5.528, 8.09], [-1.601, 2.767, 8.09], [-4.78, 2.77, 8.11], [-3.185, 5.514, 8.114], [-7.97, 2.765, 8.124], [3.202, 5.53, 10.01], [1.612, 2.901, 10.037], [0.092, 5.476, 10.038], [-0.11, 0.079, 10.056], [-4.661, 2.689, 10.068], [-3.304, 5.416, 10.076], [-1.61, 2.797, 10.076], [-0.006, 3.677, 10.629], [1.627, 6.407, 10.631], [3.206, 3.732, 10.634], [-1.659, 0.966, 10.647], [-3.181, 3.65, 10.782], [-1.602, 6.422, 11.206], [-6.356, 3.73, 11.206], [-0.106, 3.425, 12.52], [-1.806, 0.83, 12.516], [1.518, 6.626, 12.533], [3.504, 3.861, 12.541], [-3.162, 3.606, 12.798], [1.579, 4.582, 13.436], [-3.416, 5.626, 14.162], [-1.351, 2.953, 14.201], [-4.733, 2.472, 14.206], [-1.767, 0.941, 14.665], [-6.173, 3.818, 14.771], [-1.525, 6.144, 14.761], [1.588, 4.584, 15.478], [-4.851, 5.437, 16.077], [-0.819, 4.213, 16.123], [2.411, 6.84, 16.121], [-1.551, 8.213, 15.97], [-3.176, 3.623, 16.742], [0.307, 7.306, 17.388], [-0.164, 2.116, 17.354], [4.592, 4.302, 17.298], [-0.337, 5.499, 18.098], [1.717, 2.458, 18.051], [3.364, 5.761, 18.011], [-3.158, 3.629, 18.751], [-1.591, 1.831, 19.321], [-5.571, 3.117, 19.289], [-2.447, 5.951, 19.34], [1.602, 4.575, 19.398], [-1.675, 8.241, 19.853], [3.474, 3.58, 20.58], [1.497, 6.606, 20.658], [-0.186, 3.45, 20.783]]}, "structure_relaxed_in_r2scan": {"lattice_angstrom": [[6.377, 5.523, 0.0], [-7.971, 2.761, 0.0], [-2.188, 2.109, 37.307]], "species": ["S", "S", "S", "S", "Cu", "Cu", "Cu", "Cu", "S", "S", "S", "S", "S", "S", "S", "Ga", "Ga", "Ga", "Ga", "Ga", "Ga", "Ga", "N", "N", "N", "N", "N", "N", "N", "Ga", "Ga", "Ga", "Ga", "Ga", "Ga", "Ga", "N", "N", "N", "N", "N", "N", "N", "Ga", "Ga", "Ga", "Ga", "Ga", "Ga", "Ga", "N", "N", "N", "N", "N", "N", "N", "Ga", "Ga", "Ga", "Ga", "Ga", "Ga", "Ga", "N", "N", "N", "N", "N", "N", "N", "Ga", "Ga", "Ga", "Ga", "Ga", "Ga", "Ga", "N", "N", "N", "N", "N", "N", "N", "Ga", "Ga", "Ga", "Ga", "Ga", "Ga", "Ga", "N", "N", "N", "N", "N", "N", "N", "Ga", "Ga", "Ga", "Ga", "Ga", "Ga", "Ga", "N", "N", "N", "N", "N", "N", "N", "Ga", "Ga", "Ga", "Ga", "Ga", "Ga", "Ga", "N", "N", "N", "N", "N", "N", "N", "Ga", "Ga", "Ga", "Ga", "Ga", "Ga", "Ga", "N", "N", "N", "N", "N", "S", "S", "Cu", "Cu", "Cu", "Cu", "Cu", "S", "S", "S", "S", "S", "S", "S", "S", "Cu", "Cu", "Cu", "Cu", "S", "S", "S", "S", "S", "S", "S", "S", "Cu", "Cu", "Cu", "Cu", "S", "S", "S", "S"], "cartesian_positions_angstrom": [[-2.879, 2.361, -16.124], [5.597, 5.023, -15.967], [0.659, 2.742, -15.887], [0.582, 6.114, -15.425], [-4.89, 2.684, -15.048], [-1.154, 1.629, -14.682], [-1.443, 6.523, -14.28], [1.309, 4.142, -14.176], [3.371, 5.011, -13.028], [-3.313, 6.085, -13.015], [0.367, 0.635, -12.996], [-2.19, 3.045, -12.987], [-4.163, 2.264, -12.898], [1.725, 2.239, -12.865], [-0.181, 5.278, -12.868], [3.186, 5.494, -10.735], [-1.611, 2.787, -10.733], [-3.177, 5.576, -10.703], [0.029, 0.056, -10.699], [0.0, 5.522, -10.665], [-4.738, 2.753, -10.674], [1.607, 2.738, -10.623], [-1.605, 0.933, -10.104], [-1.586, 6.494, -10.066], [-0.004, 3.655, -10.05], [1.616, 6.423, -10.05], [-3.18, 3.736, -10.054], [3.19, 3.679, -10.031], [-6.334, 3.652, -10.015], [-1.598, 0.926, -8.12], [-1.591, 6.461, -8.098], [1.607, 6.433, -8.093], [-0.004, 3.671, -8.089], [3.195, 3.682, -8.079], [-3.184, 3.699, -8.093], [-6.361, 3.669, -8.067], [0.0, 5.522, -7.474], [-1.6, 2.758, -7.469], [-0.005, 0.012, -7.465], [3.2, 5.522, -7.462], [1.598, 2.758, -7.46], [-4.765, 2.753, -7.458], [-3.177, 5.532, -7.459], [-4.776, 2.758, -5.5], [-3.183, 5.525, -5.501], [-1.594, 2.76, -5.507], [0.001, 5.523, -5.509], [-0.002, 0.003, -5.504], [1.596, 2.762, -5.5], [3.194, 5.524, -5.504], [-6.374, 3.68, -4.878], [3.191, 3.682, -4.876], [-3.185, 3.683, -4.875], [-1.59, 6.446, -4.876], [-1.593, 0.922, -4.874], [-0.0, 3.682, -4.879], [1.596, 6.44, -4.877], [-6.377, 3.682, -2.917], [3.188, 3.682, -2.917], [-3.188, 3.682, -2.917], [-1.594, 6.443, -2.917], [-1.594, 0.92, -2.917], [0.0, 3.682, -2.917], [1.594, 6.443, -2.917], [-4.783, 2.761, -2.277], [-3.188, 5.522, -2.277], [-1.594, 2.761, -2.277], [0.0, 5.522, -2.277], [0.0, 0.0, -2.277], [1.594, 2.761, -2.277], [3.188, 5.522, -2.277], [-4.783, 2.761, -0.32], [-3.188, 5.522, -0.32], [-1.594, 2.761, -0.32], [0.0, 5.522, -0.32], [0.0, 0.0, -0.32], [1.594, 2.761, -0.32], [3.188, 5.522, -0.32], [-6.377, 3.682, 0.32], [3.188, 3.682, 0.32], [-3.188, 3.682, 0.32], [-1.594, 6.443, 0.32], [-1.594, 0.92, 0.32], [0.0, 3.682, 0.32], [1.594, 6.443, 0.32], [-6.377, 3.682, 2.277], [3.188, 3.682, 2.277], [-3.188, 3.682, 2.277], [-1.594, 6.443, 2.277], [-1.594, 0.92, 2.277], [0.0, 3.682, 2.277], [1.594, 6.443, 2.277], [-4.783, 2.761, 2.917], [-3.188, 5.522, 2.917], [-1.594, 2.761, 2.917], [0.0, 5.522, 2.917], [0.0, 0.0, 2.917], [1.594, 2.761, 2.917], [3.188, 5.522, 2.917], [-4.788, 2.764, 4.87], [-3.188, 5.525, 4.87], [-1.594, 2.763, 4.87], [-0.005, 5.525, 4.875], [0.0, -0.001, 4.874], [1.592, 2.76, 4.875], [3.187, 5.523, 4.874], [-6.381, 3.681, 5.516], [3.189, 3.679, 5.497], [-3.192, 3.683, 5.495], [-1.599, 6.446, 5.519], [-1.591, 0.922, 5.497], [-0.001, 3.684, 5.502], [1.59, 6.448, 5.496], [-3.188, 3.682, 7.447], [-1.603, 0.934, 7.451], [1.588, 6.449, 7.451], [3.194, 3.682, 7.452], [-0.013, 3.68, 7.46], [-6.375, 3.684, 7.478], [-1.603, 6.44, 7.482], [3.185, 5.525, 8.043], [1.595, 2.764, 8.084], [-0.006, 5.527, 8.087], [-1.606, 2.766, 8.084], [-4.782, 2.768, 8.102], [-3.191, 5.511, 8.109], [-7.977, 2.766, 8.124], [3.196, 5.53, 10.007], [1.606, 2.903, 10.034], [0.089, 5.474, 10.039], [-0.124, 0.083, 10.06], [-4.664, 2.682, 10.06], [-3.317, 5.41, 10.073], [-1.618, 2.798, 10.07], [-0.012, 3.676, 10.619], [1.624, 6.405, 10.623], [3.198, 3.732, 10.625], [-1.669, 0.972, 10.65], [-3.188, 3.644, 10.779], [-1.619, 6.419, 11.188], [-6.356, 3.726, 11.19], [-0.084, 3.416, 12.514], [-1.846, 0.827, 12.52], [1.507, 6.632, 12.53], [3.482, 3.867, 12.535], [-3.198, 3.596, 12.8], [1.568, 4.594, 13.477], [-3.436, 5.616, 14.174], [-1.364, 2.957, 14.19], [-4.754, 2.457, 14.246], [-1.783, 0.968, 14.663], [-6.168, 3.806, 14.819], [-1.553, 6.131, 14.754], [1.563, 4.577, 15.511], [-4.865, 5.476, 16.1], [-0.832, 4.207, 16.155], [2.412, 6.826, 16.147], [-1.561, 8.212, 15.968], [-3.174, 3.661, 16.764], [0.324, 7.3, 17.411], [-0.177, 2.155, 17.388], [4.609, 4.338, 17.275], [-0.336, 5.511, 18.122], [1.716, 2.513, 18.047], [3.378, 5.771, 18.024], [-3.183, 3.646, 18.764], [-1.565, 1.815, 19.347], [-5.557, 3.12, 19.305], [-2.418, 5.943, 19.352], [1.631, 4.554, 19.469], [-1.557, 8.193, 19.864], [3.532, 3.561, 20.601], [1.563, 6.549, 20.741], [-0.142, 3.427, 20.805]]}}], "notes_on_the_results": {"notes": ["the search could add or remove atoms at the chemical potentials given, as if from a reservoir, and the interface energy includes what that gained; had the two crystals been their only source, with pure elements left over, the same cells would give 0.82 J/m², or less if those elements reacted in turn"]}, "run_times": ["structure search with the learned potential PET-MAD, 4 runs (174 to 196 atoms): 777 to 1,057 s each on 16 vCPUs (AMD EPYC).", "r²SCAN relaxation in our DFT code, 2 runs (174 to 185 atoms): 267 to 361 s each on 16 vCPUs (Intel Xeon).", "r²SCAN single point in our DFT code (185 atoms): 1,843 s on 16 vCPUs (Intel Xeon).", "r²SCAN single point in our DFT code (174 atoms): 363 s on 16 vCPUs (Intel Xeon)."]}